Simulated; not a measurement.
{"material": "amorphous Hf₂Si₂O₅N₂", "defect": "Mn in place of Si", "method": "These results are calculated by density functional theory, in the hybrid HSE06 unless a key names another functional. The film is modelled by 6 periodic cells, with no surface, which were chosen from 12 for a low energy, a wide gap and few dangling bonds. First the learned potential PET-MAD-S 1.6 quenched them from the melt at about 70 K/ps, with springs to keep hot anions from pairing. r²SCAN then aged each by keeping whichever of over 100 local disturbances lowered it, and r²SCAN+rVV10 relaxed it to zero stress. Plain r²SCAN then relaxed its atoms once more. Each site is a random Si atom of a cell. The film only relaxes about the defect, and isn't melted or annealed with it, so an impurity that was there during growth may be bonded otherwise. Our plane-wave PAW DFT code relaxed each charge at fixed volume and spin, first in r²SCAN (500 eV) from distorted starts and from the neighbouring charges' structures, and then in HSE06 (450 eV) from the best of those, at Γ. Spin–orbit coupling and zero-point motion are left out. Charged cells have Kumagai and Oba's correction, and vertical levels that of Gake et al., both in our own code, with the film's dielectric constants from perturbation theory in r²SCAN, at Γ in one to three of its cells.", "known_error": "In our tests, mostly on vacancies, H and main-group guests in oxides and nitrides, a site's thermodynamic level in HSE06 moved by 0.05 eV in VASP at the same structures (root mean square), by 0.2 in a cell four times as large, and by 0.2 with 60% more starts, which moved a mean of six sites by 0.1. Most hardly moved, and a few by 1 eV or more. Those starts moved HSE06's vertical levels by 0.4 eV, and formation energies in both HSE06 and r²SCAN by 0.2, apart from two sites in Si₃N₄. Where we compared them, HSE06's gaps of such cells lay from about 1.5 eV under measured ones (SiO₂ and AlN) to about 1 over (Nb₂O₅), so whether a level near an edge is in a real film's gap isn't settled.", "check_against_measurements": "We found no measured level of an identified defect in an amorphous nitride. In HSE06, eleven vertical levels in amorphous oxides were 0.9 eV from measured absorption, photoemission and detrapping energies (root mean square), which misses our bar of 0.6, though an absorption also has the attraction that these leave out. The error in a change was 1.2 eV, against 2.1 for predicting none. HSE06's thermodynamic levels in two silicate glasses failed against redox potentials in melts: under 80% of pairs were in order, and changes were worse than predicting none. A melt compensates each charge and these cells don't, and the errors follow the defect's charge, by about 1 eV for each unit.", "definitions": "A level is the Fermi level at which two relaxed charges are equal in energy, whatever barrier lies between them. A vertical level keeps the atoms of its first charge, and has no attraction between electron and hole. Each method's edges are its own highest filled and lowest empty levels of the same cell with nothing added. They can be tail states, and they and the film's own traps can lie on the miscoordinated atoms that a fast quench leaves. U is the level at which a charge gains an electron less that at which it loses one. It is given only at sites where every carrier is on or beside the defect, and the spin on the Mn changes in both steps with no bond between anions made or broken, so its mean needn't be the difference of the mean levels. A carrier counts as spread if under about half of it lies in a sphere of 15 atoms' volume. So small a cell can't hold a shallow, hydrogen-like state. A state with no unpaired electron is spin-restricted. Each method has its own state of each charge, which is the lowest that it found, except that one with a spread carrier has to be 0.7 eV lower to count, and one with a carrier trapped elsewhere 0.5 eV. Charges that weren't tried can be lower, as the film itself can trap further carriers. A bond is any contact within 0.45 Å of the covalent radii's sum that no third atom bridges at over 80°. Formation energies have the Fermi level at the method's own valence edge, and exchange atoms with δ-Mn and Si. They leave out what the glass itself gained, where undoing the defect shows a gain. If the Mn held all the change, its formal valence would be the charge plus 4. An atom's spin or share is that in its Voronoi cell.", "charges_tried": ["+1", "0", "−1", "−2"], "site": "1 of 6", "place_angstrom": [7.87, 4.06, 8.36], "bonds_of_the_Si_that_was_there_in_r2scan": "O at 1.67, N at 1.72, O at 1.74, N at 1.74 Å", "the_host_cells_atoms_by_number_of_bonds_in_r2scan": {"Hf": {"5": 2, "6": 12, "7": 4, "8": 2}, "N": {"3": 13, "4": 7}, "O": {"2": 14, "3": 32, "4": 4}, "Si": {"4": 19, "5": 1}}, "structure_before_relaxing_made_from_the_r2scan_host": {"lattice_angstrom": [[10.863, -0.011, -0.057], [-0.015, 11.334, -0.1], [-0.055, -0.101, 10.907]], "positions_angstrom": {"Hf1": [5.56, 5.99, 1.09], "Hf2": [10.49, 3.2, 0.88], "Hf3": [9.52, 10.22, 4.13], "Hf4": [1.74, 9.05, 3.22], "Hf5": [0.62, 1.36, 3.34], "Hf6": [0.44, 8.53, 8.6], "Hf7": [5.23, 2.88, 7.37], "Hf8": [8.93, 10.75, 7.78], "Hf9": [5.59, 2.89, 0.11], "Hf10": [8.07, 7.49, 9.51], "Hf11": [2.62, 6.98, -0.05], "Hf12": [9.38, 11.02, 0.49], "Hf13": [0.85, 6.94, 5.87], "Hf14": [4.26, 0.03, 8.98], "Hf15": [10.67, 5.39, 9.51], "Hf16": [6.47, 11.1, 5.69], "Hf17": [3.27, 2.99, 2.27], "Hf18": [4.59, 8.29, 8.82], "Hf19": [2.56, 3.46, 9.36], "Hf20": [7.2, 9.18, 2.26], "N21": [7.0, 2.75, 9.11], "N22": [5.1, 4.14, 2.03], "N23": [2.23, 5.58, 9.17], "N24": [4.67, 9.85, 10.13], "N25": [9.68, 6.85, 2.06], "N26": [2.04, 5.26, 6.29], "N27": [10.22, 7.36, 10.27], "N28": [6.91, 11.38, 7.78], "N29": [9.02, 3.53, 5.25], "N30": [5.99, 0.71, 10.44], "N31": [1.25, 2.93, 7.61], "N32": [9.37, 4.76, 0.18], "N33": [6.93, 4.03, 6.92], "N34": [4.03, 9.88, 7.51], "N35": [10.29, 5.86, 4.64], "N36": [5.71, 10.43, 1.79], "N37": [9.92, 0.91, 4.51], "N38": [3.99, 7.01, 7.16], "N39": [10.77, 8.49, 4.27], "N40": [1.44, 8.73, 6.78], "O41": [5.97, 8.06, 5.44], "O42": [4.52, 6.98, 10.51], "O43": [7.49, 5.12, 2.25], "O44": [2.63, 1.54, 3.88], "O45": [8.59, 0.45, 9.8], "O46": [7.48, 9.78, 0.13], "O47": [3.98, 4.35, 7.9], "O48": [4.36, 6.35, 4.48], "O49": [6.58, 3.48, 4.19], "O50": [6.21, 7.43, 2.85], "O51": [7.31, 10.29, 3.91], "O52": [8.21, 5.63, 8.79], "O53": [10.8, 1.52, 9.41], "O54": [7.52, 6.92, 0.5], "O55": [7.28, 5.79, 4.95], "O56": [7.12, 2.6, 1.53], "O57": [4.32, 2.18, 9.01], "O58": [5.87, 4.69, 10.51], "O59": [2.36, 0.46, 9.53], "O60": [0.76, 3.68, 10.27], "O61": [2.21, 8.35, 9.6], "O62": [2.5, 11.21, 5.72], "O63": [3.27, 2.7, 5.91], "O64": [0.99, 5.91, 0.66], "O65": [4.84, 1.06, 6.47], "O66": [6.5, 8.06, 8.6], "O67": [8.31, 7.91, 4.08], "O68": [3.19, 10.23, 2.58], "O69": [10.83, 6.69, 7.71], "O70": [9.93, 1.3, 1.49], "O71": [3.46, 3.32, 0.24], "O72": [1.38, 2.49, 1.76], "O73": [0.21, 10.65, 8.16], "O74": [9.12, 9.87, 2.11], "O75": [4.37, 1.33, 1.89], "O76": [9.16, 8.94, 8.51], "O77": [7.44, 1.4, 5.53], "O78": [3.6, 6.52, 1.88], "O79": [3.47, 8.83, 5.09], "O80": [0.75, 3.29, 4.92], "O81": [4.76, 11.59, 4.2], "O82": [8.56, 10.22, 5.97], "O83": [10.22, 3.71, 2.81], "O84": [2.68, 4.52, 3.42], "O85": [9.56, 3.7, 8.35], "O86": [0.22, 10.55, 10.66], "O87": [1.2, 8.28, 1.44], "O88": [1.98, 7.05, 3.89], "O89": [0.59, 10.74, 3.11], "O90": [9.6, 1.49, 7.09], "Si91": [9.81, 7.2, 3.74], "Si92": [3.15, 6.04, 3.4], "Si93": [1.84, 3.57, 6.14], "Si94": [4.4, 7.53, 5.61], "Si95": [0.8, 0.15, 9.53], "Si96": [2.78, 9.71, 6.39], "Si97": [9.0, 1.84, 5.51], "Si98": [4.45, 11.24, 2.57], "Si99": [10.89, 7.21, 0.93], "Si100": [6.84, 7.2, 4.36], "Si101": [6.62, 3.7, 2.58], "Si102": [10.59, 2.44, 8.05], "Si103": [8.58, 5.79, 1.21], "Si104": [3.05, 5.69, 7.61], "Si105": [5.96, 10.59, 0.13], "Si106": [7.14, 1.05, 9.25], "Si107": [10.3, 4.21, 4.35], "Si108": [3.53, 1.07, 5.26], "Si109": [7.45, 4.24, 5.35], "Mn110": [7.87, 4.06, 8.36]}}, "gap_in_hse06_ev": 4.63, "gap_in_r2scan_ev": 3.72, "levels": [{"charges": "+1/0", "above_valence_edge_in_hse06_ev": 0.7, "below_conduction_edge_in_hse06_ev": 3.93, "above_valence_edge_in_r2scan_ev": -0.08, "notes_on_hse06": ["Here the spin changes on the atoms beside the Mn, and hardly on the Mn itself."]}, {"charges": "0/−1", "above_valence_edge_in_hse06_ev": 0.84, "below_conduction_edge_in_hse06_ev": 3.79, "above_valence_edge_in_r2scan_ev": 0.43, "notes_on_hse06": ["Here the spin changes on the atoms beside the Mn, and hardly on the Mn itself."]}, {"charges": "−1/−2", "above_valence_edge_in_hse06_ev": 2.27, "below_conduction_edge_in_hse06_ev": 2.37, "above_valence_edge_in_r2scan_ev": 2.02}], "vertical_levels": [{"from_charge": "+1", "to_charge": "0", "above_valence_edge_in_hse06_ev": 2.75, "below_conduction_edge_in_hse06_ev": 1.88}, {"from_charge": "0", "to_charge": "−1", "above_valence_edge_in_hse06_ev": 2.02, "below_conduction_edge_in_hse06_ev": 2.61}, {"from_charge": "−1", "to_charge": "−2", "above_valence_edge_in_hse06_ev": 3.64, "below_conduction_edge_in_hse06_ev": 1.0}, {"from_charge": "−2", "to_charge": "−1", "above_valence_edge_in_hse06_ev": 1.06, "below_conduction_edge_in_hse06_ev": 3.57}], "states_in_hse06": [{"charge": "+1", "unpaired_electrons": 4, "carriers": "on or beside the defect", "lowest_of_the_charges_tried_at_fermi_levels": "below 0.70 eV", "formation_energy_in_r2scan_ev": 2.61, "correction_included_in_hse06_ev": 0.16, "bonds_of_the_added_Mn": "O at 1.86, N at 1.96, O at 2.11, O at 2.15, N at 2.15, N at 2.54 Å", "new_bonds_between_anions": ["N21–N33 at 1.49 Å"], "atoms_with_most_spin": [{"atom": "Mn110", "spin": 3.95}], "other_minima": [{"uncorrected_energy_over_this_in_hse06_ev": -0.08, "unpaired_electrons": 4, "carriers": "some trapped elsewhere in the film"}, {"uncorrected_energy_over_this_in_hse06_ev": -0.08, "unpaired_electrons": 2, "carriers": "some trapped elsewhere in the film"}], "unpaired_electrons_tried_in_either_method": [0, 2, 4], "starts": {"HSE06": 3, "r²SCAN": 19}, "largest_force_ev_per_angstrom": 0.02, "relaxed_positions_of_atoms_that_moved_over_0.15_angstrom": {"Hf7": [4.92, 2.83, 7.28], "Hf8": [9.06, 10.75, 7.66], "Hf9": [5.48, 2.76, 0.27], "Hf10": [8.1, 7.74, 9.57], "Hf12": [9.27, 11.14, 0.44], "Hf14": [4.1, 0.01, 9.07], "N21": [6.93, 2.66, 8.26], "N28": [6.97, 11.16, 7.62], "N30": [6.06, 0.79, 10.25], "N32": [9.23, 4.75, 0.13], "N33": [6.85, 3.63, 7.14], "N34": [3.88, 9.9, 7.6], "N36": [5.84, 10.52, 1.71], "O42": [4.53, 6.8, 10.48], "O45": [8.56, 0.54, 9.62], "O52": [8.45, 5.98, 8.82], "O55": [7.15, 5.64, 5.24], "O58": [6.16, 4.41, 10.5], "O59": [2.31, 0.45, 9.8], "O67": [8.28, 7.7, 4.13], "O75": [4.35, 1.35, 1.73], "O82": [8.7, 10.22, 5.86], "Si100": [6.82, 7.02, 4.44], "Si106": [7.12, 0.97, 8.92], "Si109": [7.47, 4.06, 5.49], "Mn110": [7.66, 4.31, 9.02]}}, {"charge": "0", "unpaired_electrons": 3, "carriers": "on or beside the defect", "lowest_of_the_charges_tried_at_fermi_levels": "above 0.70 eV and below 0.84 eV", "formation_energy_in_r2scan_ev": 2.53, "bonds_of_the_added_Mn": "O at 1.89, N at 1.93, O at 2.08, O at 2.10, N at 2.17 Å", "atoms_with_most_spin": [{"atom": "Mn110", "spin": 3.82}, {"atom": "N33", "spin": -0.79, "from_the_added_atom_angstrom": 2.2, "bonds": "Si at 1.73, Hf at 2.15, Mn at 2.17 Å"}], "other_minima": [{"uncorrected_energy_over_this_in_hse06_ev": 0.03, "unpaired_electrons": 5}], "unpaired_electrons_tried_in_either_method": [1, 3, 5], "starts": {"HSE06": 2, "r²SCAN": 24}, "largest_force_ev_per_angstrom": 0.035, "relaxed_positions_of_atoms_that_moved_over_0.15_angstrom": {"Hf7": [5.07, 2.74, 7.41], "Hf10": [8.11, 7.69, 9.57], "Hf12": [9.16, 11.22, 0.58], "Hf14": [3.93, -0.1, 9.34], "Hf15": [10.53, 5.4, 9.4], "N21": [6.67, 2.52, 8.92], "N24": [4.56, 9.65, 10.35], "N28": [6.95, 11.18, 7.7], "N30": [5.86, 0.55, 10.4], "N33": [6.7, 4.05, 6.88], "N34": [3.84, 9.93, 7.73], "O42": [4.51, 6.74, 10.41], "O49": [6.67, 3.38, 4.07], "O52": [8.4, 5.91, 8.8], "O57": [4.04, 1.99, 8.97], "O58": [6.2, 4.55, 10.41], "O59": [2.16, 0.41, 10.07], "O70": [9.97, 1.44, 1.54], "O73": [0.3, 10.64, 8.3], "O79": [3.6, 8.87, 5.22], "O82": [8.72, 10.28, 5.95], "O86": [-0.09, 10.56, 10.78], "Si95": [0.65, 0.13, 9.74], "Si106": [6.98, 0.85, 9.15], "Mn110": [7.56, 4.23, 8.87]}}, {"charge": "−1", "unpaired_electrons": 4, "carriers": "on or beside the defect", "lowest_of_the_charges_tried_at_fermi_levels": "above 0.84 eV and below 2.27 eV", "formation_energy_in_r2scan_ev": 2.96, "correction_included_in_hse06_ev": 0.08, "bonds_of_the_added_Mn": "N at 1.91, O at 1.94, N at 1.99, O at 2.17, O at 2.27 Å", "atoms_with_most_spin": [{"atom": "Mn110", "spin": 3.87}], "unpaired_electrons_tried_in_either_method": [0, 2, 4], "starts": {"HSE06": 1, "r²SCAN": 17}, "largest_force_ev_per_angstrom": 0.026, "relaxed_positions_of_atoms_that_moved_over_0.15_angstrom": {"Hf2": [10.55, 3.42, 0.94], "Hf10": [8.11, 7.65, 9.52], "Hf12": [9.13, 11.29, 0.59], "Hf14": [3.92, -0.05, 9.37], "Hf15": [10.5, 5.38, 9.32], "N21": [6.63, 2.54, 8.96], "N24": [4.54, 9.68, 10.37], "N28": [6.97, 11.2, 7.7], "N30": [5.86, 0.57, 10.39], "N33": [6.63, 4.06, 6.86], "N34": [3.83, 9.97, 7.76], "O41": [6.07, 7.96, 5.53], "O42": [4.47, 6.76, 10.42], "O45": [8.45, 0.49, 9.77], "O52": [8.4, 5.93, 8.69], "O57": [4.03, 2.01, 8.99], "O58": [6.13, 4.58, 10.43], "O59": [2.15, 0.41, 10.11], "O64": [1.01, 5.84, 0.87], "O70": [9.98, 1.52, 1.51], "O72": [1.42, 2.64, 1.8], "O73": [0.32, 10.62, 8.31], "O74": [9.06, 10.02, 2.14], "O79": [3.68, 8.9, 5.27], "O82": [8.77, 10.26, 5.96], "O86": [-0.13, 10.59, 10.8], "O88": [2.1, 7.17, 3.89], "Si95": [0.64, 0.13, 9.76], "Si106": [6.97, 0.88, 9.14], "Mn110": [7.48, 4.22, 8.65]}}, {"charge": "−2", "unpaired_electrons": 5, "carriers": "on or beside the defect", "lowest_of_the_charges_tried_at_fermi_levels": "above 2.27 eV", "formation_energy_in_r2scan_ev": 4.98, "correction_included_in_hse06_ev": 0.45, "bonds_of_the_added_Mn": "O at 2.07, N at 2.12, O at 2.17, N at 2.19, O at 2.40 Å", "atoms_with_most_spin": [{"atom": "Mn110", "spin": 4.64}], "unpaired_electrons_tried_in_either_method": [1, 3, 5], "starts": {"HSE06": 1, "r²SCAN": 15}, "largest_force_ev_per_angstrom": 0.018, "relaxed_positions_of_atoms_that_moved_over_0.15_angstrom": {"Hf1": [5.6, 5.78, 0.91], "Hf2": [10.71, 3.72, 1.01], "Hf3": [9.65, 10.34, 4.12], "Hf4": [1.68, 9.1, 3.05], "Hf5": [0.61, 1.49, 3.25], "Hf7": [5.08, 2.79, 7.37], "Hf8": [9.07, 10.79, 7.81], "Hf9": [5.43, 2.69, -0.12], "Hf10": [8.08, 7.74, 9.56], "Hf11": [2.54, 6.8, -0.04], "Hf12": [8.8, 11.77, 0.74], "Hf14": [3.73, -0.11, 9.63], "Hf15": [10.4, 5.4, 9.2], "Hf18": [4.47, 8.28, 8.98], "N21": [6.5, 2.4, 8.87], "N22": [5.27, 3.88, 1.83], "N24": [4.43, 9.59, 10.56], "N25": [9.57, 6.95, 2.02], "N27": [10.39, 7.31, 10.23], "N28": [7.01, 11.06, 7.63], "N30": [5.79, 0.42, 10.35], "N32": [9.35, 4.91, 0.09], "N33": [6.4, 3.99, 6.55], "N34": [3.72, 10.03, 7.94], "N36": [5.84, 10.55, 1.9], "N37": [9.97, 1.05, 4.44], "N39": [10.83, 8.53, 4.09], "O41": [6.21, 7.78, 5.66], "O42": [4.42, 6.7, 10.41], "O43": [7.48, 4.96, 2.02], "O45": [8.35, 0.52, 9.75], "O46": [7.38, 9.62, 0.19], "O47": [3.86, 4.27, 8.04], "O48": [4.48, 6.42, 4.57], "O49": [6.87, 3.18, 3.88], "O51": [7.32, 10.18, 4.15], "O52": [8.43, 6.05, 8.68], "O55": [7.36, 5.59, 4.61], "O56": [7.27, 2.27, 1.27], "O57": [3.91, 1.94, 9.15], "O58": [5.99, 4.48, 10.33], "O59": [1.97, 0.35, 10.45], "O60": [0.61, 3.75, 10.15], "O64": [1.0, 5.76, 1.05], "O66": [6.39, 8.17, 8.74], "O69": [10.89, 6.74, 7.55], "O70": [10.07, 1.77, 1.51], "O71": [3.42, 3.52, 0.25], "O72": [1.48, 2.78, 1.87], "O73": [0.35, 10.56, 8.54], "O74": [8.91, 10.35, 2.19], "O75": [4.23, 1.25, 1.68], "O78": [3.76, 6.45, 1.89], "O79": [3.94, 8.97, 5.47], "O81": [4.76, 11.73, 4.09], "O82": [9.17, 10.22, 6.01], "O83": [10.09, 3.97, 2.9], "O84": [2.95, 4.58, 3.51], "O86": [-0.5, 10.8, 10.97], "O88": [2.2, 7.21, 3.9], "Si92": [3.33, 6.12, 3.45], "Si94": [4.6, 7.49, 5.81], "Si95": [0.47, 0.14, 9.98], "Si96": [2.86, 9.75, 6.51], "Si101": [6.81, 3.45, 2.31], "Si105": [5.88, 10.37, 0.2], "Si106": [6.86, 0.78, 9.06], "Si107": [10.23, 4.3, 4.46], "Si109": [7.33, 4.07, 5.2], "Mn110": [7.45, 4.25, 8.45]}}]}